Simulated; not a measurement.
{"formula": "Sr2PdSb2", "space_group": "C2/m", "property": "relaxed structure and formation energy", "method": {"name": "r²SCAN+rVV10", "program": "dft"}, "notes": ["A learned potential took the relaxation's first steps, and DFT finished it. No distortion of lower symmetry was looked for, except any that an order of spins or orbitals brings, so the crystal may be unstable against one.", "The values with spin–orbit coupling rest on a further run, with no atom moved. All the others leave it out.", "The hull is built from a list of measured and predicted phases of these elements, in the same method. Most of those were relaxed by a learned potential and then loosely by DFT, which in a few left the potential's cell as it was.", "In our tests the cohesive energies of 22 transition metals missed by 0.4 eV per atom on average, and a compound carries its elements' errors in proportion.", "The states at the Fermi level are averaged over about 0.1 eV.", "A label such as Sr1 counts that element's sites, in the structure's order.", "The formation energy is relative to fcc Sr (ferromagnetic in r²SCAN+rVV10, unlike the real metal; the moments lower that metal by about 8 meV per Sr atom), fcc Pd (ferromagnetic in r²SCAN+rVV10, unlike the real metal; the moments lower that metal by about 10 meV per Pd atom) and rhombohedral Sb.", "Our list of phases has no other structure of this formula, so none was compared."], "values": {"formation_energy_eV_per_atom": -1.035, "energy_above_hull_meV_per_atom": 37, "cohesive_energy_eV_per_atom": 3.82, "band_gap_eV": 0.0, "states_at_fermi_level_per_eV_per_atom": 0.32, "unenhanced_sommerfeld_coefficient_mJ_per_K2_per_mol_of_atoms": 0.74, "density_g_per_cm3": 5.96, "volume_Å3_per_atom": 29.27, "magnetic_order": "none", "formation_energy_with_spin_orbit_eV_per_atom": -1.033, "band_gap_with_spin_orbit_eV": 0.0, "dimensions_of_bonding": 3, "is_polar": false, "nearest_neighbours_Å": {"Pd–Sb": 2.67, "Sr–Sb": 3.21}, "neighbours": {"Sr1": "6 Sb at 3.21 to 3.42 Å, 2 Pd at 3.33 Å and 4 Sr (1 at 3.85, 2 at 4.15 and 1 at 4.19 Å)", "Sr2": "7 Sb at 3.33 to 3.53 Å and 4 Pd (1 at 3.41, 2 at 3.45 and 1 at 3.48 Å)", "Pd": "3 Sb (2 at 2.67 and 1 at 2.71 Å) and 6 Sr at 3.33 to 3.48 Å", "Sb1": "2 Pd at 2.67 Å, 1 Sb at 2.85 Å and 6 Sr at 3.21 to 3.51 Å", "Sb2": "1 Pd at 2.71 Å, 1 Sb at 3.11 Å and 7 Sr at 3.39 to 3.53 Å"}, "lowest_mixture_of_other_formulas": [{"formula": "Sr3Pd4Sb4", "space_group": "Immm", "share_of_atoms": 0.55, "formation_energy_eV_per_atom": -0.922, "structure_is_from": "Alexandria"}, {"formula": "Sr5Sb4", "space_group": "Cmce", "share_of_atoms": 0.45, "formation_energy_eV_per_atom": -1.254, "structure_is_by_analogy": true}], "energy_above_that_mixture_meV_per_atom": 37}, "structure": {"cell": {"a": 11.715, "b": 4.706, "c": 11.923, "beta": 117.06}, "sites": [["Sr", "4i", 0.0898, 0, 0.3993], ["Sr", "4i", 0.3003, 0, 0.8595], ["Pd", "4i", 0.4329, 0, 0.1868], ["Sb", "4i", 0.0388, 0, 0.9027], ["Sb", "4i", 0.3692, 0, 0.379]], "relaxed_in": "r²SCAN+rVV10", "before_relaxation": {"source": "a calculated one from the Alexandria database", "space_group": "C2/m", "cell": {"a": 11.862, "b": 4.734, "c": 12.054, "beta": 116.59}, "sites": [["Sr", "4i", 0.0895, 0, 0.3996], ["Sr", "4i", 0.3002, 0, 0.8601], ["Pd", "4i", 0.4319, 0, 0.1867], ["Sb", "4i", 0.0369, 0, 0.9009], ["Sb", "4i", 0.3681, 0, 0.378]]}}, "notes_on_the_results": {"notes": ["The relaxed crystal is itself among the listed phases, one from Alexandria.", "No moments survive from a start with parallel spins."], "on_the_method": {"known_error": "On compounds with a large volume per atom in our tests, it missed measured formation enthalpies by 0.06 eV per atom and volumes by 1.7% on average. Its competing phases and elements may have used any of our builds. Put on one zero, their energies agreed within 0.13 meV per atom in nine of ten, but about one magnetic run in fifty ended in another state."}}, "run_times": {"relaxation_and_ground_state": ["The learned potential PET-MAD, first guess at the structure, which DFT may not use (10 atoms): 15 s on 4 vCPUs (Intel Xeon).", "r²SCAN+rVV10 single point, 2 runs (10 atoms): 14 s (40 k-points, spin-polarised) and 16 s (120 k-points, light settings) on 4 vCPUs (AMD EPYC).", "r²SCAN+rVV10 single point, 2 runs (10 atoms): 9 s (120 k-points, spin-polarised, light settings) and 16 s (384 k-points) on 16 vCPUs (AMD EPYC).", "r²SCAN+rVV10 relaxation (10 atoms, 128 k-points, 5 steps): 13 s on 16 vCPUs (AMD EPYC).", "r²SCAN+rVV10 single point with band energies (10 atoms, 196 k-points, bands at 270 k-points): 27 s on 16 vCPUs (AMD EPYC).", "r²SCAN+rVV10 single point with density of states (10 atoms, 100 k-points, 800-point k-mesh for the density of states): 17 s on 16 vCPUs (AMD EPYC).", "r²SCAN+rVV10+SOC single point with density of states (10 atoms, 100 k-points, 800-point k-mesh for the density of states): 68 s on 16 vCPUs (AMD EPYC).", "Together these used 43 vCPU-minutes."]}}